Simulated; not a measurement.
{"formula": "BaCr5S8", "space_group": "C2/m", "property": "magnetic ground state among collinear orders", "method": {"name": "r²SCAN", "program": "dft", "known_error": "On metals of V to Ni other than oxides and halides in our tests, it told rightly whether a magnet has a net moment or is an antiferromagnet in 82 of 96, made strong magnets' net moments 14% too large on average, and gave moments to 13 of 22 that have no magnetic order. Its competing phases and elements may have used one too. Put on one zero, their energies agreed within 0.13 meV per atom in nine of ten, but about one magnetic run in fifty ended in another state."}, "notes": ["The moments are spins alone, and a site's is that within a sphere whose radius is about 0.4 of its atom's shortest bond.", "A label such as Cr1 counts that element's sites, in the structure's order.", "Without a U, r²SCAN can turn an insulating sulfide or selenide with moments into a metal, as r²SCAN did GaV₄S₈ in our tests, though most such metals had no gap in HSE06 either.", "r²SCAN can give a metal moments that are too large, or that the real one lacks, and can choose the wrong order.", "r²SCAN's large moments on Cr made several metals' volumes over 5% too large in our tests.", "r²SCAN puts the magnetic metals Cr, Fe and Co too low in energy beside many of their compounds, so this crystal's energy above the hull may be too high."], "caution": "Some of these results are doubtful; see the notes after them.", "structure": {"cell": {"a": 17.494, "b": 3.574, "c": 8.576, "beta": 105.42}, "sites": [["Ba", "2a", 0, 0, 0], ["Cr", "2d", 0, 0.5, 0.5], ["Cr", "4i", 0.1568, 0, 0.4711], ["Cr", "4i", 0.2056, 0, 0.8384], ["S", "4i", 0.0739, 0, 0.653], ["S", "4i", 0.2642, 0, 0.3445], ["S", "4i", 0.3359, 0, 0.0136], ["S", "4i", 0.4182, 0, 0.6856]], "relaxed_in": "r²SCAN", "starting_structure": "a calculated one from the Alexandria database"}, "values": {"magnetic_order": "antiferromagnetic", "kind_of_order_is_decided_in_this_method": false, "net_moment_μB_per_formula_unit": 0.0, "site_moments_μB": {"Cr1": [2.61, -2.61], "Cr2": [2.9, -2.9], "Cr3": [2.85, -2.85], "S2": [0.09, -0.09]}, "list_of_orders": [{"order": "spins opposed in none of the Cr2–Cr3 pairs at 3.02 Å, none of the Cr1–Cr2 pairs at 3.39 Å, all of the Cr3–Cr3 pairs at 3.40 Å, none of the Cr2–Cr2 pairs at 3.65 Å, none of the Cr1–Cr3 pairs at 4.37 Å and none of the Cr2–Cr3 pairs at 4.68 Å", "energy_meV_per_magnetic_atom": -1.6}, {"order": "the ground state's order (spins opposed in none of the Cr2–Cr3 pairs at 3.02 Å, all of the Cr1–Cr2 pairs at 3.39 Å, all of the Cr3–Cr3 pairs at 3.40 Å, none of the Cr2–Cr2 pairs at 3.65 Å, all of the Cr1–Cr3 pairs at 4.37 Å and none of the Cr2–Cr3 pairs at 4.68 Å)", "energy_meV_per_magnetic_atom": -0.7}, {"order": "parallel spins", "energy_meV_per_magnetic_atom": 0}, {"order": "spins opposed in all of the Cr2–Cr3 pairs at 3.02 Å, all of the Cr1–Cr2 pairs at 3.39 Å, all of the Cr3–Cr3 pairs at 3.40 Å, all of the Cr2–Cr2 pairs at 3.65 Å, none of the Cr1–Cr3 pairs at 4.37 Å and all of the Cr2–Cr3 pairs at 4.68 Å", "energy_meV_per_magnetic_atom": 6.9}]}, "ground_state": {"method": "r²SCAN", "program": "dft", "energy_above_hull_meV_per_atom": 23}, "notes_on_the_results": {"notes": ["By their coarse meshes of k-points, the list's energies can be several meV off.", "The magnetic order is undecided, since the lowest states are too close to rank with confidence. One of them has a net moment of 4.0 μB per formula unit, and the values are for another. Spins are parallel out to 3.04 Å, and opposed in all of the Cr3–Cr3 pairs at 3.32 Å and in all of the Cr1–Cr2 pairs at 3.34 Å.", "This is the lowest state found from 33 collinear starts. The list's distances and energies, per Cr, are from rougher runs with fewer k-points, on the structure relaxed from parallel spins. With the two compared states relaxed and with the full k-points, this state lies 10.6 meV per Cr below parallel spins. The order that is lowest in the list has no final run to set against this one, so the pattern of the opposed spins is in doubt. The list leaves out further states, from +2.6 up.", "The ground state's Fermi level lies about 0.1 eV above a gap of about 0.9 eV, with 2 electrons between them for every 28 atoms."]}}